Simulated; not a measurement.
{"compound": "Ga(C3H9As)Cl3", "formula": "C3H9AsCl3Ga", "g_per_mol": 296.1, "ligands_with_charges_guessed_from_their_bond_lengths": {"C3H9As": "C[As](C)C, bound by 1 As", "Cl": "[Cl-], bound by 1 Cl"}, "crystal": "The start is a measured structure (at 120 K, Cheng et al., 2007, doi:10.1021/ic700895r; COD 4339914). As it's used here, it's in P2_1/m and is made of molecules, with 2 C3H9AsCl3Ga in a primitive cell.", "method": "Plane-wave PAW DFT in VASP 6.6.1, at 520 eV, without spin–orbit coupling. rev-vdW-DF2 relaxed the crystal, with its cell and in its starting symmetry unless a mode at Γ proved clearly unstable, and the free molecule. r²SCAN-D4, r²SCAN+rVV10 and, in all but the dearest crystals, PBE0-D4 are single points on those structures. The compound is taken to stay this crystal and to evaporate whole: melting, other crystal forms, the loss of a ligand and decomposition weren't calculated, so a value doesn't show that it can be sublimed. Each molecule is in a cube that keeps it over 9 Å from its images, with a dipole correction. The crystal's k-mesh is 3×2×2 for its energies, in a primitive cell of 6.4×7.8×10.1 Å. PBE0's exact exchange is cut off at 7 Å in both phases. No larger or smaller molecule was tried in the vapour. Every method shares rev-vdW-DF2's harmonic vibrations. The crystal has no thermal expansion or disorder, which overstates the entropy of sublimation and the pressure. The gas is ideal, with one conformer and any mirror image. Above its melting point the real pressure is the liquid's, which is lower. The vibrations come from finite differences, of 0.015 Å in the gas and 0.015 Å in the crystal, in a cell of 136 atoms at one k-point, with Phonopy and no dipole–dipole correction. Imaginary modes count as real, and none as under 8 cm⁻¹. By our own approximation, each group that can turn has a weak further spring, so that its entropy tends to a free rotor's and doesn't grow without limit.", "known_errors": ["In a check against measurements, rev-vdW-DF2 met our marks for enthalpies and temperatures, but missed our mark for changes between like compounds. They're mostly halides, carbonyls, cyclopentadienyls and β-diketonates, with no amide or alkoxide. Some vibrations, single points and gases' shapes were redone after its first scores.", "On 69 measured crystals the enthalpy's mean error was 13% in rev-vdW-DF2, 13% in r²SCAN-D4, 19% in r²SCAN+rVV10 and 11% in PBE0-D4, with biases of +8%, +3%, +17% and +3%. Part of that is the measurements', as two of one compound differ by 13% on average, in the 39 that have several. In rev-vdW-DF2 the change between 92 like pairs was off by 14 kJ/mol (81% of its mean size), with the right sign in 40 of the 53 changes of 10 kJ/mol or more.", "On 29, the kelvins at which a measured pressure is reached were off by 8%, 12%, 8% and 12%, in that order of methods, and the pressures by a mean 1.0, 1.6, 1.0 and 1.7 powers of ten. For the 16 metal-organics, hypothetical packings included, log10 of the calculated pressure over the measured one averaged +1.2, +1.9, +0.1 and +2.4, and 9 M(acac)3's entropies of sublimation were 12 to 20% too high, which r²SCAN+rVV10's high enthalpies offset.", "Hypothetical packings were off by 24% in 25 enthalpies and 15% in 6 temperatures, in rev-vdW-DF2. The worst temperature, ZrBr4's, was off by -44%.", "A second DFT program, our DFT code, repeated 44 early crystals' static energies on the same structures. It differed by a mean 1.5% in r²SCAN+rVV10, but was always lower in rev-vdW-DF2: by 4 to 7% for compounds with carbon, and by up to 18% for halides.", "In small crystals, 680 eV (six tested) or finer grids (five) moved the static energies by 0.6% at most. Another 3 Å on the least vacuum and the mesh's least repeat (eleven) moved them by up to 0.3%, or 2% in SbI3. A larger cell for the vibrations moved six crystals' entropies by up to 1.6%, and their lowest optical modes by up to 7%, but in 39 whose first cell had forces of over 0.04 eV/Å it moved the entropy by up to 6%, and in 17 of those a low mode by 10 to 58%. ", "For a random 30 early molecules of over 35 atoms, a longer search of the gas's shapes, from another seed, gained at most 0.6 kJ/mol (0.3% of the static energy). "], "spin": {"net_unpaired_electrons": "0", "about": "No other spin of the crystal's own molecule was calculated."}, "sublimation": [{"change": "Ga(C3H9As)Cl3, crystal → Ga(C3H9As)Cl3, gas", "static_energy_kJ_per_mol": {"rev-vdW-DF2": 118.1, "r²SCAN-D4": 113.6, "r²SCAN+rVV10": 120.8, "PBE0-D4": 123.2, "range": "9.6 kJ/mol, 8% of their mean size"}, "enthalpy_at_298_K_kJ_per_mol": {"rev-vdW-DF2": 112.7, "r²SCAN-D4": 108.2, "r²SCAN+rVV10": 115.4, "PBE0-D4": 117.8, "range": "9.6 kJ/mol, 8% of their mean size"}, "entropy_at_298_K_and_1_bar_J_per_mol_K": 217, "zero_point_change_kJ_per_mol": -3.8}], "vapour_pressure_over_the_crystal": {"°C": [25, 100, 150, 200], "log10_Pa": {"r²SCAN-D4": [-2.6, 1.2, 3.0, 4.3], "r²SCAN+rVV10": [-3.9, 0.2, 2.1, 3.5], "PBE0-D4": [-4.3, -0.2, 1.8, 3.3]}, "K_at_which_it_is_133_Pa_(1_Torr)": {"rev-vdW-DF2": 415, "r²SCAN-D4": 398, "r²SCAN+rVV10": 425, "PBE0-D4": 434, "range": "36 K, 9% of their mean size"}}, "parts_of_the_first_static_energy_kJ_per_mol": {"parting_the_rigid_molecules_in_rev-vdW-DF2": 135.5, "their_relaxing_in_the_gas_in_rev-vdW-DF2": -17.3, "the_D4_term_of_r²SCAN-D4": 47.7, "the_D4_term_of_PBE0-D4": 91.3}, "in_rev-vdW-DF2": {"mean_bonds_Å": {"measured": {"Ga–Cl": 2.175, "Ga–As": 2.433}, "relaxed_crystal": {"Ga–Cl": 2.203, "Ga–As": 2.457}, "gas": {"Ga–Cl": 2.175, "Ga–As": 2.495}}, "crystal": {"density_g_per_cm3": 2.105, "short_contacts_between_molecules_Å": {"Cl···H": 2.66, "Cl···C": 3.62, "As···Cl": 3.93, "Ga···Cl": 4.05}, "lowest_optical_modes_at_Γ_cm-1": "36 42 52 52 55 57 58 64 72 86 88 92", "space_group": "P2_1/m", "hall_symbol": "-P 2yb", "cell_Å_and_degrees": [6.437, 10.109, 7.789, 90.0, 112.803, 90.0], "fractional_sites": "As 0.9383 0.7500 0.2507; Ga 0.9263 0.7500 0.9315; Cl 0.2675 0.7500 0.9304; Cl 0.7417 0.5728 0.7861; C 0.2435 0.7500 0.4407; C 0.7846 0.5973 0.2991; H 0.3308 0.8391 0.4234; H 0.2342 0.7500 0.5787; H 0.8683 0.5069 0.2810; H 0.6092 0.5986 0.1980; H 0.7910 0.6051 0.4420"}, "gas": {"Ga(C3H9As)Cl3": {"search": "The learned potential OrbMol-v2 relaxed 16 shaken starts, with any groups turned, and no other isomer tried. DFT relaxed the shape that it has in the crystal's start, and the potential's lowest. The second ended lower, by 3.2 kJ/mol.", "ligand_atoms_at_bonding_distance": "Ga has 1 As and 3 Cl", "dipole_D": 8.12, "symmetry_within_0.3_Å": {"symmetry_number": 3}, "lowest_modes_cm-1": "17 34 34 99 99 107 126 133 133 146 146 156", "structure_Å": "As 0.905 0.939 0.796; Ga -0.573 -0.595 -0.504; Cl -1.605 0.767 -1.850; Cl 0.852 -1.938 -1.450; Cl -1.810 -1.489 1.045; C -0.051 2.316 1.802; C 2.184 1.939 -0.294; C 2.011 0.044 2.137; H -0.733 1.821 2.505; H -0.633 2.920 1.094; H 0.664 2.947 2.344; H 1.623 2.539 -1.021; H 2.820 1.221 -0.827; H 2.794 2.588 0.347; H 2.630 0.783 2.664; H 1.349 -0.472 2.843; H 2.646 -0.691 1.627"}}}, "run_times": ["r²SCAN single point on a molecule, to choose its spin, in VASP (17 atoms): 56 s on 16 vCPUs (AMD EPYC).", "rev-vdW-DF2 relaxation of a crystal and its cell in VASP (34 atoms): 121 s on 16 vCPUs (Intel Xeon).", "rev-vdW-DF2 force constants of a crystal by finite differences in VASP (136 atoms): 4,422 s on 16 vCPUs (AMD EPYC).", "phonons and free energies from the force constants, in Phonopy (34 atoms): 2 s on 4 vCPUs (Intel Xeon).", "single points on a crystal, up to r²SCAN+rVV10, in VASP (34 atoms): 131 s on 16 vCPUs (AMD EPYC).", "single points on a crystal, up to PBE0, in VASP (34 atoms): 412 s on 16 vCPUs (AMD EPYC).", "rev-vdW-DF2 single point on a molecule in its crystal's shape, in VASP (17 atoms): 67 s on 16 vCPUs (AMD EPYC).", "a search of a molecule's shapes, with the learned potential OrbMol-v2 (17 atoms): 21 s on 8 vCPUs (AMD EPYC).", "rev-vdW-DF2 relaxation of a molecule in VASP, 2 runs (17 atoms): 116 to 191 s each on 16 vCPUs (AMD EPYC).", "rev-vdW-DF2 force constants of a molecule by finite differences in VASP (17 atoms): 1,417 s on 16 vCPUs (AMD EPYC).", "single points on a molecule, up to r²SCAN+rVV10, in VASP (17 atoms): 191 s on 16 vCPUs (Intel Xeon).", "single points on a molecule, up to PBE0, in VASP (17 atoms): 106 s on 16 vCPUs (AMD EPYC)."]}